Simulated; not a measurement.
{"formula": "K3NaZn2Sn2", "space_group": "Pm", "property": "electric field gradients and quadrupole couplings", "method": {"name": "r²SCAN", "program": "dft", "known_error": "In our tests on 74 crystals, 83 quadrupole couplings of various elements lay typically 10% from the measured ones, and within 25% four times in five, though small ones can be far off."}, "notes": ["The gradients are for atoms at rest. Vzz is the tensor's principal value of largest size. A coupling is the size of eQVzz/h, for the isotope's tabulated quadrupole moment Q (Stone, IAEA, INDC(NDS)-0833, 2021). A site's number counts its element's sites in the structure's order.", "Spin–orbit coupling is left out, which can move the gradients at and beside Sn. In our tests it moved some heavy elements' by next to nothing, and Bi's in Bi₂Se₃ by over half."], "caution": "Some of these results are doubtful; see the notes after them.", "values": {"sites": {"K1": {"Vzz_1e21_V_per_m2": -1.21, "asymmetry": 0.24, "isotope": "39K", "quadrupole_coupling_size_MHz": 1.77, "highest_NQR_line_MHz": 0.893}, "K2": {"Vzz_1e21_V_per_m2": 0.97, "asymmetry": 0.81, "isotope": "39K", "quadrupole_coupling_size_MHz": 1.42, "highest_NQR_line_MHz": 0.782}, "K3": {"Vzz_1e21_V_per_m2": -1.2, "asymmetry": 0.48, "isotope": "39K", "quadrupole_coupling_size_MHz": 1.76, "highest_NQR_line_MHz": 0.911}, "Na": {"Vzz_1e21_V_per_m2": 0.45, "asymmetry": 0.62, "Vzz_axis": "at 87° to its shortest bond (to Sn)", "isotope": "23Na", "quadrupole_coupling_size_MHz": 1.12, "highest_NQR_line_MHz": 0.596}, "Zn": {"Vzz_1e21_V_per_m2": -12.8, "asymmetry": 0.19, "isotope": "67Zn", "quadrupole_coupling_size_MHz": 37.6, "highest_NQR_line_MHz": 11.2}, "Sn1": {"Vzz_1e21_V_per_m2": -3.37, "asymmetry": 0.01}, "Sn2": {"Vzz_1e21_V_per_m2": 3.24, "asymmetry": 0.17}}}, "structure": {"cell": {"a": 6.477, "b": 6.103, "c": 6.967, "beta": 104.71}, "sites": [["K", "1a", 0, 0, 0], ["K", "1a", 0.3664, 0, 0.6759], ["K", "1b", 0.0906, 0.5, 0.3643], ["Na", "1b", 0.7366, 0.5, 0.6912], ["Zn", "2c", 0.5476, 0.2452, 0.1957], ["Sn", "1a", 0.8012, 0, 0.454], ["Sn", "1b", 0.325, 0.5, 0.9241]], "relaxed_in": "r²SCAN", "starting_structure": "a calculated one from the Open Quantum Materials Database"}, "ground_state": {"method": "r²SCAN", "program": "dft", "energy_above_hull_meV_per_atom": 21, "magnetic_order": "none"}, "notes_on_the_results": {"notes": ["Where the asymmetry is near 1, Vzz's sign and axis say little.", "The remaining notes are on the crystal's structure and ground state.", "In r²SCAN, a gap as narrow as this crystal's is often half the real one, or less."]}, "run_times": {"this_property": ["r²SCAN single point with electric field gradients (8 atoms, 150 k-points): 34 s on 4 vCPUs (Intel Xeon)."]}}